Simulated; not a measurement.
{"formula": "HfNF", "space_group": "P2_1/c", "property": "lattice thermal conductivity", "of": {"temperature_K": 600}, "method": {"name": "the phonons' Boltzmann equation with three-phonon, four-phonon and isotope scattering, and wave-like tunnelling between branches, on forces from r²SCAN", "program": "The DFT code, phono3py 4.13 and FourPhonon 1.3, with our own scripts for the force constants", "known_error": "In our test of r²SCAN near 300 K on 7 crystals with such strongly damped phonons, it was typically a factor of 1.4 from the measured value, and mostly too low."}, "notes": ["The crystal is taken as perfectly ordered, and any mixing of its elements on one kind of site, as in a solid solution, would usually lower the conductivity, and greatly if their masses differ widely.", "The conductivity is a mean over directions, for the perfect lattice as it is at 0 K, whether or not that survives to this temperature.", "The force constants were fitted to the forces in 118 randomly displaced supercells, with Born charges found by perturbation theory with r²SCAN.", "The strongest bonds set the cubic forces' share, which says little of a loosely held atom.", "The carriers' medians are weighted by the heat that each mode carries, and that of the free path needn't be the product of the other two. These medians follow whichever modes still carry the heat, so more scattering can raise them.", "The carriers' speed along a direction is only its part that way, and the figures that name no direction are of the mean.", "Branches are counted from the lowest at each wavevector.", "The phonons' mesh has 729 wavevectors, and a listed mode's share of the heat is that of all its equivalent wavevectors together. The modes nearest Γ also stand for the longer waves that the mesh misses, so their shares, and those of the lowest frequencies, depend on the mesh.", "Tunnelling between branches is in the conductivity, and is left out of the shares of the heat and of the medians.", "Wavevectors q are in the reciprocal axes of the conventional cell.", "The values leave out spin–orbit coupling.", "The remaining notes are on the crystal's structure and ground state.", "The gap in r²SCAN is typically 20 to 30% too narrow, by our tests."], "caution": "Some of these results are doubtful; see the notes after them.", "values": {"conductivity_W_per_m_K": 3.5, "conductivity_by_axis_W_per_m_K": {"a": 1.8, "b": 3.9, "c": 4.9}, "isotopically_pure_conductivity_W_per_m_K": 3.5, "conductivity_in_100_nm_grains_W_per_m_K": 3.3, "conductivity_by_axis_within_one_100_nm_grain_W_per_m_K": {"a": 1.5, "b": 3.7, "c": 4.6}, "frequency_below_which_heat_is_carried_in_100_nm_grains_cm-1": {"50%": 141, "90%": 626}, "percent_of_heat_by_the_lowest_three_branches_in_100_nm_grains": 43, "lattice_thermal_diffusivity_mm2_per_s": 1.1, "isochoric_heat_capacity_MJ_per_m3_K": 3.11, "heat_carriers": {"median_free_path_nm": 2.1, "median_speed_km_per_s": 3.3, "median_lifetime_ps": 1.0, "percent_of_heat_capacity_that_carries_half_the_heat": 6.1}, "heat_carriers_along_the_best_direction": {"median_speed_km_per_s": 3.0, "median_lifetime_ps": 0.71, "percent_of_heat_capacity_that_carries_half_the_heat": 3.5}, "heat_carriers_along_the_worst_direction": {"median_speed_km_per_s": 2.5, "median_lifetime_ps": 3.0, "percent_of_heat_capacity_that_carries_half_the_heat": 0.3}, "frequency_below_which_heat_is_carried_cm-1": {"50%": 117, "90%": 612}, "percent_of_heat_by_frequency_cm-1": {"0 to 100": 48, "100 to 200": 13, "200 to 300": 5, "300 to 400": 1, "400 to 500": 10, "500 to 600": 13, "600 to 700": 6, "700 to 800": 4, "over 800": 1}, "percent_of_heat_by_branch": {"1": 14, "2": 23, "3": 10, "4": 2, "5": 2, "6": 1, "7 to 36": 47}, "modes_that_carry_the_most_heat": [{"branch": 3, "at": "q = (1/9, 0, 0)", "equivalent_wavevectors": 2, "frequency_cm-1": 40, "speed_km_per_s": 5.6, "lifetime_ps": 11, "percent_of_heat": 1.8}, {"branch": 2, "at": "q = (0, 1/9, 1/9)", "equivalent_wavevectors": 4, "frequency_cm-1": 37, "speed_km_per_s": 3.6, "lifetime_ps": 15, "percent_of_heat": 1.6}, {"branch": 2, "at": "q = (1/9, 1/9, 0)", "equivalent_wavevectors": 4, "frequency_cm-1": 35, "speed_km_per_s": 3.4, "lifetime_ps": 15, "percent_of_heat": 1.5}, {"branch": 2, "at": "q = (1/9, 0, −1/9)", "equivalent_wavevectors": 2, "frequency_cm-1": 28, "speed_km_per_s": 4.8, "lifetime_ps": 12, "percent_of_heat": 1.3}, {"branch": 1, "at": "q = (0, 0, 1/9)", "equivalent_wavevectors": 2, "frequency_cm-1": 14, "speed_km_per_s": 4.3, "lifetime_ps": 14, "percent_of_heat": 1.2}, {"branch": 3, "at": "q = (0, 0, 1/9)", "equivalent_wavevectors": 2, "frequency_cm-1": 42, "speed_km_per_s": 5.8, "lifetime_ps": 7.2, "percent_of_heat": 1.2}, {"branch": 2, "at": "q = (1/9, 1/9, −1/9)", "equivalent_wavevectors": 4, "frequency_cm-1": 39, "speed_km_per_s": 3.4, "lifetime_ps": 12, "percent_of_heat": 1.1}, {"branch": 2, "at": "q = (1/9, 0, 1/9)", "equivalent_wavevectors": 2, "frequency_cm-1": 37, "speed_km_per_s": 3.9, "lifetime_ps": 18, "percent_of_heat": 1.0}], "heat_capacity_weighted_anharmonic_linewidth_percent_of_frequency": 5.6, "cubic_forces_at_classical_thermal_displacements_percent_of_harmonic": 17, "four_phonon_percent_of_heat_carrying_phonons_scattering": 14, "tunnelling_percent_of_conductivity": 18}, "structure": {"cell": {"a": 5.315, "b": 5.29, "c": 5.367, "beta": 99.92}, "sites": [["Hf", "4e", 0.1781, 0.0198, 0.2843], ["N", "4e", 0.0378, 0.747, 0.5086], ["F", "4e", 0.4518, 0.1658, 0.6632]], "relaxed_in": "r²SCAN", "starting_structure": "a calculated one, made by putting other elements into a structure from the Materials Project or the Crystallography Open Database and relaxing it with the learned potential PET-OMat"}, "ground_state": {"method": "r²SCAN", "program": "dft", "energy_above_hull_meV_per_atom": 0, "magnetic_order": "none"}, "notes_on_the_results": {"notes": ["The conductivity would be 15% higher without four-phonon scattering, and 1% lower in the relaxation-time approximation.", "Our own correction for the longest sound waves, which phono3py's mesh samples poorly, gives 6% of the conductivity.", "The grains' walls are taken to scatter every phonon. The conductivity in grains includes 0.63 W/(m K) of tunnelling, which was calculated again with the walls' scattering added to the modes' widths. The values by axis within one grain include tunnelling.", "Tunnelling isn't calculated again for the mean values without four-phonon scattering and with one isotope of each element, but is held at 0.63 W/(m K).", "By the fitted force constants, the lowest optical mode at Γ is 102 cm⁻¹, with 73% of its kinetic energy on F and 26% on Hf; and the lowest mode of the waves that double the cell, at q = (1/2, 0, 0), is 31 cm⁻¹, moving the atoms mostly along c, with 92% of its kinetic energy on Hf. Under 40 cm⁻¹ the fit can be off by tens of cm⁻¹, and can hide a weak instability. A mode can be low because its atoms are heavy, so these shares needn't show which atom is held most loosely.", "At 600 K its phonons are strongly damped. Heat then also shifts their frequencies, which is left out, and can change the value by a third or more.", "A separate calculation of its harmonic spectrum, by frozen waves, found no imaginary mode at its own wavevectors."]}, "run_times": {"this_property": ["Drawing of randomly displaced supercells: 2 s on 4 vCPUs (AMD EPYC).", "r²SCAN single point, 90 runs: from 9 s (36 atoms, 6 k-points) to 35 s (48 atoms, 2×2×2 k-mesh) on 4 vCPUs (AMD EPYC), summing to 31 min.", "r²SCAN single point, 32 runs: from 8 s (48 atoms, 12 k-points) to 22 s (60 atoms, 12 k-points) on 16 vCPUs, summing to 6.8 min.", "r²SCAN DFPT permittivity and Born charges with their ground state (12 atoms, 72 k-points, further k-points of its own for the field's response): 18 s on 16 vCPUs (AMD EPYC).", "phono3py and FourPhonon, phonon Boltzmann transport with three-phonon scattering and randomly sampled four-phonon processes, after a fit of force constants to given forces (12 atoms, 729 three-phonon q-points): 10 min on 16 vCPUs (AMD EPYC).", "Together these used 6.7 vCPU-hours."]}}